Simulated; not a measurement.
{"formula": "EuI2", "space_group": "Pbca", "property": "lattice thermal conductivity", "of": {"temperature_K": 300}, "method": {"name": "the phonons' Boltzmann equation with three-phonon, four-phonon and isotope scattering but none by spins, and wave-like tunnelling between branches, on forces from r²SCAN+rVV10", "program": "The DFT code, phono3py 4.13 and FourPhonon 1.3, with our own scripts for the force constants", "known_error": "In our test of r²SCAN near 300 K on 44 crystals that are bonded in three dimensions, it lay typically 13% above single crystals' measured values and 50% above polycrystals', and one in ten was off by a factor of 2. None of those was a metal or a magnet, or held hydrogen."}, "notes": ["The conductivity is a mean over directions, for the perfect lattice as it is at 0 K, whether or not that survives to this temperature.", "The force constants were fitted to the forces in 58 randomly displaced supercells, with Born charges found by perturbation theory with PBEsol+U, on the crystal as relaxed in that, with a U of 8.8 eV on Eu.", "The forces are those of the ferromagnetic state that was calculated, at 0 K. Heat that the spins carry is left out, and so is their scattering of phonons. That scattering would lower the lattice's part, above all where the spins are disordered. In our test at 300 K, MnF₂, MnO and MnTe, and NiO and Fe₂O₃ with a U, came out at 0.7 to 1.4 times their measured conductivities, but Cr₂O₃ at 3.4 times.", "The strongest bonds set the cubic forces' share, which says little of a loosely held atom.", "The carriers' medians are weighted by the heat that each mode carries, and that of the free path needn't be the product of the other two. These medians follow whichever modes still carry the heat, so more scattering can raise them.", "Branches are counted from the lowest at each wavevector.", "The phonons' mesh has 245 wavevectors, and a listed mode's share of the heat is that of all its equivalent wavevectors together. The modes nearest Γ also stand for the longer waves that the mesh misses, so their shares, and those of the lowest frequencies, depend on the mesh.", "Tunnelling between branches is in the conductivity, and is left out of the shares of the heat and of the medians.", "An element's sites are numbered in the order in which the structure lists them.", "The heat capacity and the diffusivity too are the vibrations' alone.", "Wavevectors q are in the reciprocal axes of the conventional cell.", "The values leave out spin–orbit coupling.", "The remaining notes are on the crystal's structure and ground state.", "r²SCAN can make the volume of a compound of divalent Eu 5% too small.", "r²SCAN puts europium's filled 4f states too high, so the real gap may be much wider than r²SCAN's.", "With spin–orbit coupling a gap in r²SCAN+rVV10 is usually too narrow, so it needn't be nearer the real one than the gap without.", "r²SCAN+rVV10 can choose the wrong magnetic order, or give one to a crystal that really has none."], "caution": "The crystal's structure or ground state is in some doubt; see the notes after the results.", "values": {"conductivity_W_per_m_K": 0.66, "conductivity_by_axis_W_per_m_K": {"a": 0.68, "b": 0.47, "c": 0.82}, "isotopically_pure_conductivity_W_per_m_K": 0.66, "conductivity_in_100_nm_grains_W_per_m_K": 0.56, "conductivity_by_axis_within_one_100_nm_grain_W_per_m_K": {"a": 0.59, "b": 0.4, "c": 0.69}, "frequency_below_which_heat_is_carried_in_100_nm_grains_cm-1": {"50%": 27, "90%": 79}, "percent_of_heat_by_the_lowest_three_branches_in_100_nm_grains": 49, "lattice_thermal_diffusivity_mm2_per_s": 0.64, "isochoric_heat_capacity_MJ_per_m3_K": 1.03, "heat_carriers": {"median_free_path_nm": 12, "median_speed_km_per_s": 1.2, "median_lifetime_ps": 9.2, "percent_of_heat_capacity_that_carries_half_the_heat": 1.4}, "frequency_below_which_heat_is_carried_cm-1": {"50%": 23, "90%": 73}, "percent_of_heat_by_frequency_cm-1": {"0 to 10": 13, "10 to 20": 27, "20 to 30": 22, "30 to 40": 11, "40 to 50": 6, "50 to 60": 5, "60 to 70": 4, "70 to 80": 3, "80 to 90": 2, "90 to 100": 2, "over 100": 3}, "percent_of_heat_by_branch": {"1": 19, "2": 18, "3": 20, "4": 5, "5": 5, "6": 2, "7 to 72": 32}, "modes_that_carry_the_most_heat": [{"branch": 3, "at": "q = (0, 0, 1/7)", "equivalent_wavevectors": 2, "frequency_cm-1": 17, "speed_km_per_s": 2.9, "lifetime_ps": 35, "percent_of_heat": 4.2}, {"branch": 3, "at": "q = (1/7, 0, 0)", "equivalent_wavevectors": 2, "frequency_cm-1": 16, "speed_km_per_s": 2.5, "lifetime_ps": 29, "percent_of_heat": 2.7}, {"branch": 3, "at": "q = (0, 1/5, 0)", "equivalent_wavevectors": 2, "frequency_cm-1": 10, "speed_km_per_s": 2.1, "lifetime_ps": 56, "percent_of_heat": 2.4}, {"branch": 3, "at": "q = (0, 1/5, 1/7)", "equivalent_wavevectors": 4, "frequency_cm-1": 20, "speed_km_per_s": 2.5, "lifetime_ps": 15, "percent_of_heat": 2.1}, {"branch": 3, "at": "q = (1/7, 0, 1/7)", "equivalent_wavevectors": 4, "frequency_cm-1": 22, "speed_km_per_s": 2.5, "lifetime_ps": 14, "percent_of_heat": 2.1}, {"branch": 2, "at": "q = (1/7, 1/5, 1/7)", "equivalent_wavevectors": 8, "frequency_cm-1": 14, "speed_km_per_s": 1.4, "lifetime_ps": 23, "percent_of_heat": 2.0}, {"branch": 2, "at": "q = (1/7, 0, 1/7)", "equivalent_wavevectors": 4, "frequency_cm-1": 13, "speed_km_per_s": 1.4, "lifetime_ps": 37, "percent_of_heat": 1.9}, {"branch": 3, "at": "q = (1/7, 1/5, 0)", "equivalent_wavevectors": 4, "frequency_cm-1": 18, "speed_km_per_s": 2.0, "lifetime_ps": 18, "percent_of_heat": 1.8}], "heat_capacity_weighted_anharmonic_linewidth_percent_of_frequency": 3.4, "cubic_forces_at_classical_thermal_displacements_percent_of_harmonic": 25, "four_phonon_percent_of_heat_carrying_phonons_scattering": 9, "tunnelling_percent_of_conductivity": 25}, "structure": {"cell": {"a": 7.791, "b": 14.913, "c": 8.189}, "sites": [["Eu", "8c", 0.2213, 0.1078, 0.0536], ["I", "8c", 0.0078, 0.0379, 0.7287], ["I", "8c", 0.169, 0.701, 0.3963]], "relaxed_in": "r²SCAN+rVV10", "starting_structure": "a calculated one from the Materials Project"}, "ground_state": {"method": "r²SCAN+rVV10", "program": "dft", "energy_above_hull_meV_per_atom": 6, "magnetic_order": "ferromagnetic"}, "notes_on_the_results": {"notes": ["The conductivity would be 8% higher without four-phonon scattering, and unchanged in the relaxation-time approximation.", "Our own correction for the longest sound waves, which phono3py's mesh samples poorly, gives 10% of the conductivity.", "The grains' walls are taken to scatter every phonon. The conductivity in grains includes 0.16 W/(m K) of tunnelling, which was calculated again with the walls' scattering added to the modes' widths. The values by axis within one grain include tunnelling.", "Tunnelling isn't calculated again for the mean values without four-phonon scattering and with one isotope of each element, but is held at 0.16 W/(m K).", "By the fitted force constants, the lowest optical mode at Γ is 24 cm⁻¹, moving the atoms mostly along a, with 57% of its kinetic energy on I (42% on I1 and 16% on I2) and 43% on Eu; and the lowest mode of the waves that double the cell, at q = (0, 1/2, 0), is 13 cm⁻¹, moving the atoms mostly along a, with 62% of its kinetic energy on I (31% on I2 and 31% on I1) and 38% on Eu. Under 40 cm⁻¹ the fit can be off by tens of cm⁻¹, and can hide a weak instability. A mode can be low because its atoms are heavy, so these shares needn't show which atom is held most loosely.", "A separate calculation of its harmonic spectrum, by frozen waves, found no imaginary mode at its own wavevectors.", "The remaining notes are on the crystal's structure and ground state.", "The crystal lies 6 meV per atom above another structure of this formula, a measured one (COD 2017368) in space group Pnma.", "The ground state's band edges weren't searched for again with spin–orbit coupling, so its gap with that may be too wide."]}, "run_times": {"this_property": ["Drawing of randomly displaced supercells: 2 s on 4 vCPUs (Intel Xeon).", "r²SCAN+rVV10 single point, 62 runs (spin-polarised): from 32 s (72 atoms, 2 k-points) to 14 min (120 atoms, 2×2×2 k-mesh) on 16 vCPUs, summing to 2.5 h.", "PBEsol+U single point (24 atoms, 12 k-points, spin-polarised): 80 s on 4 vCPUs (Intel Xeon).", "PBEsol+U relaxation, 2 runs (24 atoms, spin-polarised): 19 s (12 k-points, 5 steps) and 23 s (48 k-points, 2 steps) on 16 vCPUs (AMD EPYC).", "PBEsol+U single point with band energies, 3 runs (24 atoms, 48 k-points, spin-polarised): from 34 s (bands at 23 k-points) to 88 s (bands at 12 k-points) on 16 vCPUs, summing to 2.8 min.", "PBEsol+U DFPT permittivity and Born charges with their ground state (24 atoms, 12 k-points, further k-points of its own for the field's response, spin-polarised): 7.0 min on 16 vCPUs (Intel Xeon).", "phono3py and FourPhonon, phonon Boltzmann transport with three-phonon scattering and randomly sampled four-phonon processes, after a fit of force constants to given forces (24 atoms, 245 three-phonon q-points): 7.6 min on 16 vCPUs (AMD EPYC).", "Together these used 46 vCPU-hours."]}}